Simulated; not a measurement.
{"formula": "PbCuVO4(OH)", "space_group": "Pnma", "property": "magnetic ground state among collinear orders", "method": {"name": "r²SCAN", "program": "dft", "known_error": "On insulators without a U in our tests, it told rightly whether a magnet has a net moment or is an antiferromagnet in 124 of 135, missed measured ordered moments by 0.4 μB on average, and gave an order to 9 of 22 that really have none. Its competing phases and elements may have used any of our builds. Put on one zero, their energies agreed within 0.13 meV per atom in nine of ten, but about one magnetic run in fifty ended in another state."}, "notes": ["The moments are spins alone, and a site's is that within a sphere whose radius is about 0.4 of its atom's shortest bond.", "A label such as O4 counts that element's sites, in the structure's order.", "The values with spin–orbit coupling rest on a further run, with no atom moved and the spins started along c. All the others leave it out."], "caution": "Some of these results are doubtful; see the notes after them.", "structure": {"cell": {"a": 7.729, "b": 6.05, "c": 9.199}, "sites": [["Pb", "4c", 0.1388, 0.25, 0.3313], ["Cu", "4a", 0, 0, 0], ["V", "4c", 0.1149, 0.25, 0.6993], ["O", "4c", 0.1381, 0.25, 0.062], ["O", "4c", 0.2884, 0.25, 0.5877], ["O", "4c", 0.4432, 0.25, 0.9125], ["O", "8d", 0.1113, 0.0052, 0.8035], ["H", "4c", 0.2485, 0.25, 1.0083]], "relaxed_in": "r²SCAN", "starting_structure": "a measured one from the Crystallography Open Database"}, "values": {"magnetic_order": "antiferromagnetic", "kind_of_order_is_decided_in_this_method": true, "net_moment_μB_per_formula_unit": 0.0, "site_moments_μB": {"Cu": [0.67, -0.67], "O4": [0.05, -0.05]}, "with_spin_orbit": {"sizes_of_spin_moments_μB": {"Cu": 0.67}}, "without_it_on_the_same_k_points": {"sizes_of_spin_moments_μB": {"Cu": 0.67}}, "list_of_orders": [{"order": "the ground state's order (spins opposed in all of the Cu–Cu pairs at 3.02 Å, none at 6.01 Å and none at 6.04 Å)", "energy_meV_per_magnetic_atom": -7.1}, {"order": "spins opposed in all of the Cu–Cu pairs at 3.02 Å, half at 6.01 Å and none at 6.04 Å", "energy_meV_per_magnetic_atom": -5.9}, {"order": "spins opposed in all of the Cu–Cu pairs at 3.02 Å, all at 6.01 Å and none at 6.04 Å", "energy_meV_per_magnetic_atom": -4.7}, {"order": "spins opposed in half of the Cu–Cu pairs at 3.02 Å, half at 6.01 Å and all at 6.04 Å", "energy_meV_per_magnetic_atom": -4.0}, {"order": "parallel spins", "energy_meV_per_magnetic_atom": 0}]}, "ground_state": {"method": "r²SCAN", "program": "dft", "energy_above_hull_meV_per_atom": 0}, "notes_on_the_results": {"notes": ["By their coarse meshes of k-points, the list's energies can be several meV off.", "Spins are opposed in all of the Cu–Cu pairs at 3.03 Å. The spins form alternating (010) layers, 3.0 Å apart.", "This is the lowest state found from 13 collinear starts. The list's distances and energies, per Cu, are from rougher runs with fewer k-points, on the structure relaxed from parallel spins. With the two compared states relaxed and with the full k-points, this state lies 7.8 meV per Cu below parallel spins. The list leaves out further states, from −3.8 up.", "Without a U, the gap in r²SCAN of a compound with moments on an open d shell can be several times too narrow."]}}